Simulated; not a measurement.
{"formula": "HfZnGa", "space_group": "C2/m", "property": "Bader charges", "method": {"name": "r²SCAN, with Bader's analysis of the density", "program": "our DFT code", "known_error": "In our tests on over 100 crystals, our DFT code's and VASP's mean charges of an element differed by 0.01 e in the median, and by about 0.3 e at most, in perchlorates, where our DFT code's match a calculation with all the electrons."}, "notes": ["A Bader charge is not an oxidation state: in a salt it's usually smaller, and in an alloy it also counts how the atoms share the space.", "Our own script averages the atoms' charges, and gives any maximum of the density on a bond between two like atoms of a non-metal or metalloid to those atoms.", "Electrons between the atoms, as in an electride, count as an atom's unless the density has a maximum there.", "The values leave out spin–orbit coupling."], "values": {"mean_charges_e": {"Hf": 1.36, "Zn": -0.52, "Ga": -0.84}, "mean_basin_volumes_Å3": {"Hf": 15.6, "Zn": 15.8, "Ga": 18.3}}, "structure": {"cell": {"a": 9.801, "b": 4.117, "c": 6.453, "beta": 130.15}, "sites": [["Hf", "4i", 0.0435, 0, 0.2964], ["Zn", "4i", 0.3404, 0, 0.887], ["Ga", "4i", 0.3348, 0, 0.3015]], "relaxed_in": "r²SCAN", "starting_structure": "a calculated one from the Alexandria database"}, "ground_state": {"method": "r²SCAN", "program": "our DFT code", "energy_above_hull_meV_per_atom": 17, "magnetic_order": "none"}, "run_times": {"this_property": ["Our DFT code, r²SCAN single point with Bader charges (6 atoms, 1,008 k-points): 77 s on 4 vCPUs (Intel Xeon)."]}}